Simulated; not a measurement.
{"formula": "Rb2Zn3(SeO3)4", "space_group": "P2_1/c", "property": "a calculation that gave no result", "of": "a U for most anions' p and metals' d shells, and the gap", "method": {"name": "ACBN0, starting from the crystal as relaxed in r²SCAN", "program": "Octopus 16.4", "in_general": "ACBN0 gives most anions' p shells and most metals' filled or filling d shells a U, from their Hartree–Fock energy, self-consistently in PBEsol without spin–orbit coupling. Its orbitals aren't orthogonalised, which can change gaps by 1 eV. A magnet starts from its ground state's order, and its orbitals' states aren't searched. On 67 crystals, four magnetic, our tests missed measured gaps by 0.5 eV on average, and by up to 2.4. Our own scripts read the gaps from them."}, "notes": ["Its times may leave out other runs that it had begun."], "structure": {"cell": {"a": 14.11, "b": 7.082, "c": 14.855, "beta": 94.82}, "sites": [["Rb", "4e", 0.0032, 0.1271, 0.3352], ["Rb", "4e", 0.4953, 0.6605, 0.1717], ["Zn", "4e", 0.1043, 0.1572, 0.0776], ["Zn", "4e", 0.2591, 0.1081, 0.7727], ["Zn", "4e", 0.3864, 0.118, 0.0799], ["Se", "4e", 0.1193, 0.6083, 0.404], ["Se", "4e", 0.2457, 0.5569, 0.7257], ["Se", "4e", 0.255, 0.0119, 0.5581], ["Se", "4e", 0.3841, 0.6705, 0.4064], ["O", "4e", 0.016, 0.7222, 0.3705], ["O", "4e", 0.0781, 0.0909, 0.9501], ["O", "4e", 0.1432, 0.0788, 0.5779], ["O", "4e", 0.1464, 0.532, 0.3008], ["O", "4e", 0.1752, 0.5602, 0.6268], ["O", "4e", 0.2057, 0.1396, 0.2767], ["O", "4e", 0.3005, 0.2109, 0.5146], ["O", "4e", 0.3104, 0.4956, 0.1647], ["O", "4e", 0.3547, 0.0142, 0.1972], ["O", "4e", 0.3715, 0.0458, 0.8566], ["O", "4e", 0.4067, 0.6196, 0.5176], ["O", "4e", 0.4927, 0.7427, 0.3773]], "relaxed_in": "r²SCAN", "starting_structure": "a measured one from the Crystallography Open Database"}, "notes_on_the_results": {"notes": ["The calculation was stopped at our limit on time or memory, which doesn't show that ACBN0 fails here."]}, "run_times": {"this_calculation": ["Octopus, PBEsol ACBN0 self-consistent DFT+U ground state, unfinished (84 atoms, 2×2×2 k-mesh, 42×84×88 real-space grid): 2.4 min on 60 vCPUs (Intel Xeon)."]}}